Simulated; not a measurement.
{"material": "amorphous SiO₂/largely crystalline HfO₂ with an oxide layer of 50% Ce and 50% Sr", "family": "dipole layers between amorphous silica and largely crystalline hafnia", "design": {"dopant": "Sr", "codopant": "Ce", "share": 50}, "added_cations_1e14_per_cm2": {"Ce": 3.63, "Sr": 3.63}, "method": "Learned potentials made this structure. NEP89 quenched the two films, and PET-MAD relaxed them, and then, with every mass set to 25 u, melted the middle of the stack at 5000 K, held it at 3200 K for 4.5 ps, cooled it to 1400 K in 9 ps and then to 100 K, and relaxed it. r²SCAN at 500 eV (PAW, Γ point, dipole correction) then relaxed it for up to 12 steps, towards 0.12 eV/Å. Atoms tagged 0 stayed where the potentials put them, and those tagged 2 moved as one body. The undoped stacks' and crystalline oxides' values were calculated beforehand in the DFT code, with the same PAW files. A threshold shift is the vacuum step of a blank, which is the same stack with a layer of HfO₂, less this stack's.", "check_against_measurements": "This method missed its check: for six elements, differences between mean shifts were 0.32 V off, where 0.25 was allowed and predicting no change gives 0.44. That supports a large change's direction, and not its size. The other quantities are unchecked. No measured shift was compared for Ce. Measured with Sr alone, in other stacks: the most negative of five caps of unknown dose (Kirsch et al., Applied Physics Letters, 2008), whose shifts were 0.25 to 0.6 V in size (Sivasubramani et al., VLSI Symposium 2007).", "limits": "There is no silicon channel, gate metal or fixed charge, and the layer was put at the interface by hand. The potentials have no explicit long-range electrostatics. PET-MAD's energies favour large dipoles more than r²SCAN's do, so it probably exaggerates differences between layers. The slab's free faces can set its gap. The melt's height is fixed by an assumed volume for each oxide, which the added thickness mostly repeats.", "note": "This is one small glass. Its step scatters from glass to glass by 0.6 to 1.2 V, depending on the layer, so only the mean of many is a prediction. A state's shares are as the DFT code divides it among the atoms, and another division would give other shares.", "zero_of_the_shifts": "The blank only adds HfO₂ to HfO₂, which should shift nothing, yet its vacuum step lies 0.26 ± 0.05 V from that of the stack with no layer, for an unknown cause. So the zero of these shifts is unsure by about that much, and those from the blank were mostly more negative than the measured ones.", "threshold_shift_of_all_cells_V": {"mean": -0.709, "standard_error": 0.071, "cells": 123, "mean_from_the_stack_with_no_layer": -0.44}, "r2SCAN": {"vacuum_step_hafnia_less_silica_eV": -0.401, "slab_gap_eV": 1.278, "highest_filled_state_shares": {"O": 0.95, "Si": 0.0, "Hf": 0.05, "Ce": 0.0, "Sr": 0.0}, "lowest_empty_state_shares": {"O": 0.05, "Si": 0.0, "Hf": 0.0, "Ce": 0.95, "Sr": 0.0}, "threshold_shift_V": -1.421, "largest_force_left_eV_per_angstrom": 0.112, "dopants": {"Ce": {"effective_coordination_number": 4.42, "oxygen_bond_angstrom": 2.182, "share_of_its_oxygens_on_Si": 0.61, "share_of_its_oxygens_on_Hf": 0.33}, "Sr": {"effective_coordination_number": 5.7, "oxygen_bond_angstrom": 2.587, "share_of_its_oxygens_on_Si": 0.57, "share_of_its_oxygens_on_Hf": 0.43}}, "Si_O_Si_bridges": 41, "oxygens_on_one_Si": 14, "O_O_bonds": 0}, "structure_from_the_learned_potentials": {"cell_angstrom": [10.5, 10.5, 29.0], "elements": "O O Si O O O O O O Si Si Si Si O O Si O Si O O O Si Si O O Si O O Si O O O O Si O Si Si O O Si O O O O O O O O Si O O O Si O O O O Si Si Si Si O Si Si O O O O O Si O O Hf O O Hf O Hf Hf O O O Hf Hf O O Hf O Hf O Hf O O O Hf O Hf O O O O O Hf O O O O O O O O O O O O O O O O Hf O O Hf Hf O O O Hf O O Hf Hf O O O Hf O O Hf Hf O Hf Hf Hf Ce O Ce O Ce O Sr Ce Sr O O Sr O O O O O Sr O O", "tags": "11001001010010001110111011101010100111100110100101100101011000010011101021212121212121112222221211111221222211121111211111121122221122221221212211111111111111111111", "positions_angstrom": [[2.717, 4.928, 12.055], [4.246, 8.73, 9.777], [0.344, 5.976, 6.098], [9.718, 9.804, 5.287], [2.437, 2.361, 12.578], [4.152, 6.838, 7.785], [7.251, 0.693, 5.171], [0.286, 0.785, 12.38], [0.529, 8.757, 7.405], [9.169, 8.203, 10.781], [0.458, 9.596, 8.778], [3.5, 6.407, 6.358], [7.382, 5.865, 10.411], [6.832, 5.11, 6.648], [0.654, 3.058, 7.83], [5.507, 4.121, 6.517], [7.095, 0.135, 9.595], [9.239, 0.185, 12.657], [8.136, 5.535, 9.046], [6.113, 8.684, 7.791], [1.182, 2.251, 10.352], [5.475, 3.709, 9.681], [8.526, 5.036, 13.158], [4.323, 5.068, 5.901], [2.806, 8.182, 11.96], [2.907, 9.128, 10.665], [4.282, 3.276, 10.727], [5.189, 3.599, 8.025], [0.236, 2.063, 9.066], [5.562, 2.706, 5.645], [7.99, 5.017, 11.626], [8.28, 10.356, 7.374], [10.32, 7.098, 10.967], [6.818, 10.139, 8.057], [4.544, 0.043, 5.255], [1.507, 6.166, 15.681], [3.583, 3.58, 12.217], [6.451, 4.692, 15.812], [9.568, 9.2, 9.548], [5.759, 1.071, 5.808], [3.595, 9.379, 7.405], [7.662, 6.187, 13.973], [6.711, 2.693, 10.074], [9.48, 6.137, 7.028], [4.552, 3.488, 13.503], [8.721, 3.647, 7.378], [3.735, 7.748, 5.396], [1.646, 9.001, 9.674], [0.486, 8.895, 5.771], [9.185, 1.991, 9.552], [10.088, 5.44, 13.257], [1.92, 6.02, 6.576], [4.563, 8.34, 8.209], [8.136, 1.129, 11.802], [1.916, 9.595, 5.326], [5.882, 5.257, 10.12], [0.292, 7.362, 5.202], [6.493, 6.197, 15.102], [7.788, 1.485, 10.217], [8.717, 0.44, 5.903], [3.476, 9.358, 5.777], [0.119, 4.393, 5.619], [10.071, 3.192, 6.614], [1.645, 1.322, 11.603], [9.642, 1.796, 5.901], [0.574, 0.648, 8.401], [2.929, 6.534, 16.446], [2.076, 0.064, 14.902], [9.144, 9.172, 12.089], [8.234, 5.179, 7.515], [7.69, 7.463, 10.645], [5.866, 0.78, 7.404], [6.707, 5.967, 22.302], [10.133, 5.686, 20.191], [4.958, 7.081, 22.011], [6.741, 7.013, 18.345], [6.705, 4.594, 23.774], [5.009, 4.341, 19.679], [1.459, 3.304, 23.402], [6.758, 8.442, 19.816], [3.209, 4.595, 23.773], [6.748, 0.467, 20.087], [8.458, 8.554, 23.398], [3.276, 1.774, 18.378], [1.46, 9.809, 21.816], [1.44, 0.344, 18.05], [8.449, 4.283, 19.711], [10.189, 3.163, 19.911], [3.206, 5.967, 22.3], [3.207, 9.844, 23.774], [10.208, 0.721, 22.298], [10.208, 4.597, 23.775], [3.208, 2.154, 23.829], [6.708, 7.404, 23.827], [1.464, 9.582, 19.66], [1.459, 4.558, 21.818], [10.232, 6.881, 18.509], [4.9, 5.616, 18.052], [10.23, 8.413, 19.936], [4.964, 0.429, 18.167], [1.468, 5.652, 18.43], [8.456, 4.559, 21.82], [8.458, 3.303, 23.402], [8.562, 8.182, 18.029], [10.208, 2.156, 23.826], [3.207, 7.403, 23.825], [4.958, 1.832, 22.012], [10.208, 7.406, 23.826], [8.499, 0.313, 18.06], [8.472, 5.624, 18.17], [1.425, 8.176, 18.081], [8.456, 9.808, 21.814], [1.552, 7.284, 14.45], [1.478, 2.862, 18.206], [8.337, 3.618, 13.862], [3.184, 0.488, 20.096], [8.457, 7.083, 22.011], [3.318, 5.717, 20.171], [6.673, 5.737, 20.08], [6.712, 1.728, 18.371], [3.187, 8.464, 19.926], [6.715, 3.176, 19.911], [10.246, 1.722, 18.379], [6.707, 0.718, 22.302], [8.478, 2.9, 18.1], [3.291, 3.174, 19.886], [10.207, 9.847, 23.768], [1.459, 8.554, 23.398], [4.957, 9.805, 21.817], [1.459, 1.835, 22.011], [8.508, 9.548, 19.663], [1.476, 4.215, 19.758], [4.959, 4.556, 21.816], [6.708, 2.154, 23.828], [6.708, 9.845, 23.773], [4.958, 8.551, 23.401], [2.741, 0.189, 11.199], [8.457, 1.834, 22.011], [3.207, 0.718, 22.302], [3.194, 6.965, 18.504], [1.457, 7.084, 22.01], [4.959, 9.567, 19.659], [10.207, 5.969, 22.302], [4.959, 3.303, 23.4], [7.272, 9.875, 15.905], [0.067, 6.459, 16.398], [1.616, 2.027, 15.065], [8.841, 0.127, 14.212], [4.247, 4.501, 15.947], [3.328, 2.426, 16.271], [0.475, 9.309, 16.086], [1.272, 6.428, 12.38], [3.766, 8.547, 14.297], [4.94, 8.132, 18.138], [1.802, 4.617, 15.229], [9.064, 4.226, 16.114], [10.393, 1.868, 16.254], [5.878, 9.854, 14.568], [4.96, 6.352, 14.618], [6.86, 7.33, 16.218], [10.216, 0.461, 20.095], [6.564, 2.095, 13.886], [6.821, 1.376, 16.284], [5.029, 2.997, 18.05]]}, "structure_after_r2SCAN": {"cell_angstrom": [10.5, 10.5, 29.0], "elements": "O O Si O O O O O O Si Si Si Si O O Si O Si O O O Si Si O O Si O O Si O O O O Si O Si Si O O Si O O O O O O O O Si O O O Si O O O O Si Si Si Si O Si Si O O O O O Si O O Hf O O Hf O Hf Hf O O O Hf Hf O O Hf O Hf O Hf O O O Hf O Hf O O O O O Hf O O O O O O O O O O O O O O O O Hf O O Hf Hf O O O Hf O O Hf Hf O O O Hf O O Hf Hf O Hf Hf Hf Ce O Ce O Ce O Sr Ce Sr O O Sr O O O O O Sr O O", "tags": "11001001010010001110111011101010100111100110100101100101011000010011101021212121212121112222221211111221222211121111211111121122221122221221212211111111111111111111", "positions_angstrom": [[2.788, 5.038, 11.828], [4.286, 8.786, 9.752], [0.344, 5.976, 6.098], [9.718, 9.804, 5.287], [2.485, 2.474, 12.486], [4.152, 6.838, 7.785], [7.251, 0.693, 5.171], [0.367, 0.755, 12.232], [0.529, 8.757, 7.405], [9.129, 8.23, 10.755], [0.458, 9.596, 8.778], [3.5, 6.407, 6.358], [7.385, 5.908, 10.382], [6.832, 5.11, 6.648], [0.654, 3.058, 7.83], [5.507, 4.121, 6.517], [7.1, 0.144, 9.593], [9.333, 0.211, 12.601], [8.123, 5.61, 9.008], [6.113, 8.684, 7.791], [1.219, 2.316, 10.303], [5.515, 3.713, 9.66], [8.744, 5.06, 12.982], [4.323, 5.068, 5.901], [2.902, 8.291, 11.904], [2.958, 9.229, 10.617], [4.308, 3.256, 10.655], [5.189, 3.599, 8.025], [0.248, 2.067, 9.056], [5.562, 2.706, 5.645], [8.113, 5.031, 11.498], [8.28, 10.356, 7.374], [10.252, 7.098, 10.901], [6.818, 10.139, 8.057], [4.544, 0.043, 5.255], [1.831, 6.486, 15.473], [3.615, 3.692, 12.092], [6.759, 5.034, 15.606], [9.558, 9.221, 9.526], [5.759, 1.071, 5.808], [3.595, 9.379, 7.405], [8.051, 6.358, 13.756], [6.751, 2.708, 10.072], [9.48, 6.137, 7.028], [4.574, 3.699, 13.384], [8.721, 3.647, 7.378], [3.735, 7.748, 5.396], [1.657, 9.03, 9.686], [0.486, 8.895, 5.771], [9.199, 1.992, 9.525], [10.344, 5.318, 13.101], [1.92, 6.02, 6.576], [4.563, 8.34, 8.209], [8.198, 1.15, 11.786], [1.916, 9.595, 5.326], [5.9, 5.258, 10.122], [0.292, 7.362, 5.202], [6.846, 6.501, 14.839], [7.816, 1.489, 10.206], [8.717, 0.44, 5.903], [3.476, 9.358, 5.777], [0.119, 4.393, 5.619], [10.071, 3.192, 6.614], [1.709, 1.39, 11.539], [9.642, 1.796, 5.901], [0.574, 0.648, 8.401], [3.28, 6.982, 16.109], [2.319, 0.345, 14.686], [9.149, 9.197, 12.058], [8.234, 5.179, 7.515], [7.637, 7.512, 10.625], [5.866, 0.78, 7.404], [7.126, 6.377, 21.999], [10.56, 6.072, 19.882], [5.377, 7.491, 21.708], [7.156, 7.382, 18.07], [7.125, 5.004, 23.471], [5.398, 4.743, 19.402], [1.879, 3.714, 23.099], [7.165, 8.831, 19.521], [3.628, 5.005, 23.47], [7.161, 0.863, 19.804], [8.878, 8.964, 23.095], [3.69, 2.148, 18.136], [1.88, 10.219, 21.512], [1.861, 0.763, 17.758], [8.858, 4.672, 19.432], [10.616, 3.56, 19.606], [3.626, 6.377, 21.997], [3.627, 10.254, 23.471], [10.627, 1.131, 21.995], [10.627, 5.007, 23.472], [3.628, 2.564, 23.526], [7.128, 7.814, 23.524], [1.864, 9.973, 19.354], [1.879, 4.968, 21.515], [10.624, 7.264, 18.228], [5.236, 5.996, 17.74], [10.63, 8.807, 19.639], [5.399, 0.786, 17.872], [1.901, 6.044, 18.11], [8.876, 4.969, 21.516], [8.878, 3.713, 23.099], [8.942, 8.561, 17.729], [10.627, 2.566, 23.523], [3.626, 7.813, 23.522], [5.377, 2.242, 21.709], [10.627, 7.816, 23.523], [8.889, 0.685, 17.772], [8.859, 5.998, 17.886], [1.796, 8.576, 17.771], [8.876, 10.218, 21.511], [1.732, 7.5, 14.174], [1.905, 3.265, 17.864], [8.435, 3.7, 13.734], [3.61, 0.867, 19.798], [8.877, 7.493, 21.708], [3.724, 6.126, 19.866], [7.064, 6.141, 19.768], [7.116, 2.142, 18.138], [3.592, 8.856, 19.602], [7.121, 3.587, 19.657], [10.653, 2.111, 18.111], [7.127, 1.128, 21.998], [8.872, 3.275, 17.851], [3.681, 3.565, 19.619], [10.626, 10.257, 23.465], [1.878, 8.964, 23.095], [5.377, 10.215, 21.514], [1.879, 2.245, 21.708], [8.913, 9.936, 19.382], [1.892, 4.617, 19.455], [5.378, 4.966, 21.513], [7.128, 2.564, 23.525], [7.128, 10.255, 23.47], [5.378, 8.961, 23.097], [2.838, 0.298, 11.106], [8.877, 2.244, 21.707], [3.627, 1.128, 21.999], [3.589, 7.371, 18.198], [1.877, 7.494, 21.706], [5.37, 9.944, 19.375], [10.626, 6.379, 21.999], [5.378, 3.713, 23.097], [7.358, 10.207, 15.818], [0.388, 6.762, 16.169], [2.022, 2.336, 14.986], [9.077, 0.156, 14.181], [4.58, 4.86, 15.721], [3.831, 2.728, 16.028], [0.578, 9.682, 15.789], [1.366, 6.56, 12.205], [3.975, 8.785, 14.162], [5.37, 8.533, 17.814], [2.179, 4.928, 15.089], [9.382, 4.521, 15.84], [10.7, 2.224, 15.994], [6.021, 10.258, 14.393], [5.328, 6.647, 14.308], [7.215, 7.664, 15.912], [10.629, 0.851, 19.792], [6.58, 2.266, 13.713], [7.149, 1.759, 16.049], [5.43, 3.376, 17.819]]}, "run_times": ["melt and quench of 2 cells with the learned potential PET-MAD, 64 runs (164 atoms): 2,319 to 6,924 s each on 4 vCPUs (AMD EPYC, Intel Xeon).", "r²SCAN relaxation, 128 runs (164 atoms): 512 to 8,379 s each on 16 vCPUs (AMD EPYC, Intel Xeon).", "HSE06 single point, 4 runs (164 atoms): 915 to 1,430 s each on 16 vCPUs (Intel Xeon)."]}